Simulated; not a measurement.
{"formula": "Cu2CdSiSe4", "space_group": "Pmn2_1", "property": "point defect", "of": {"defect": "N on Se's site", "site": ["Se", "2a", 0, 0.2924, 0.1576]}, "method": {"name": "r²SCAN supercell at one k-point, searched from several starting structures in PBEsol, corrected for its size, and set against HSE06's band edges", "program": "VASP 6.6.1, with our DFT code for the band edges and the permittivity, and pydefect 0.10.1 for the correction", "known_error": "Twenty-four acceptors' levels were 0.26 eV from measured ones on average, and mostly too deep, and localised holes were up to 0.8 eV too deep; formation energies were 0.5 eV off for Schottky and Frenkel pairs, nearly all in halides, and a like calculation of neutral oxygen vacancies was 0.8 eV off."}, "notes": ["Charges from +1 to −1 were calculated, in a supercell of 48 atoms whose images lie 9.5 Å apart. There, at one mean-value k-point, away from Γ, VASP relaxed nine defect structures with PBEsol, and then, with r²SCAN, the best at each charge that the defect held. A relaxation stops, often at its first step in the second functional, once it is predicted to gain under 4 meV more in the first or 8 meV in the second, and that gain is counted. One that runs out of steps may have up to 50 meV left. The size correction (after Kumagai and Oba) uses a static permittivity of 10.0 to 11.0 by axis. Of three sites it is on the one that is lowest at a charge of −1, by 0.08 and 0.14 eV in PBEsol. Its other charges were started only there, and on another site its levels may differ.", "N₂ is taken as no richer than at 1000 K and 1 bar, and all else is at 0 K.", "Only the nearest neighbours are listed, so longer bonds may be left out.", "The remaining notes are on the crystal's structure and ground state.", "r²SCAN puts Cu's and Ag's filled d levels too high, so such a compound's gap is typically 0.6 to 1.1 eV too narrow, and can close."], "caution": "Some of these results are doubtful; see the notes after them.", "values": {"host_band_gap_eV": 1.57, "stable_charges": [0, -1], "further_charges_may_be_stable": true, "transition_levels": [{"charges": "0/-1", "above_valence_band_eV": 0.39, "below_conduction_band_eV": 1.18, "kind": "hole localised at the defect"}], "formation_energy_with_fermi_level_at_valence_band_top_eV": {"0": 2.98, "-1": 3.37}, "formation_energy_with_fermi_level_in_mid_gap_eV": 2.58, "growth_for_these_energies": {"favours_the_defect": "most", "chemical_potentials_from_elements_at_0_K_eV": {"N": -1.93, "Se": -0.62}, "in_equilibrium_with": ["elemental Cu", "solid Cu₃SiSe₄ from OQMD", "solid CdSe from the Materials Project", "solid Si₃N₄ from the Materials Project"]}, "unpaired_electrons": {"0": 1, "-1": 0}, "capture_of_a_carrier": {"charge_before": 0, "captures": "electron", "zero_phonon_line_eV": 1.18, "relaxation_energy_eV": 0.13, "mean_phonon_energy_meV": null, "huang_rhys_factor": null, "classical_barrier_to_nonradiative_capture_eV": null, "emission_peak_if_radiative_eV": 1.06, "emission_width_at_300_K_eV": 0.19}}, "structure": {"cell": {"a": 8.016, "b": 6.809, "c": 6.569}, "sites": [["Cu", "4b", 0.2521, 0.1755, 0], ["Cd", "2a", 0, 0.6514, 0.0052], ["Si", "2a", 0, 0.3218, 0.5073], ["Se", "2a", 0, 0.2924, 0.1576], ["Se", "2a", 0, 0.6474, 0.6003], ["Se", "4b", 0.2277, 0.1572, 0.635]], "relaxed_in": "r²SCAN", "starting_structure": "a calculated one from the Materials Project"}, "ground_state": {"method": "r²SCAN", "program": "our DFT code", "energy_above_hull_meV_per_atom": 0, "magnetic_order": "none"}, "notes_on_the_results": {"notes": ["Aligned by the mean electrostatic potential, HSE06's valence-band top lies 0.62 eV below r²SCAN's, and its conduction-band bottom 0.15 eV above r²SCAN's, whose gap is 0.80 eV with the supercell's settings. Unless it is said below, a deep level stays put while those edges move, so its depth changes by that edge's shift.", "At the level (0/−1) the hole is localised on a pair of Cu that were 3.05 Å apart. Its energy is taken from the orbital that it empties, in the distorted cell with that orbital filled, since r²SCAN would spread it out, and moves with the valence-band top from r²SCAN to HSE06. It isn't known whether the defect can turn positive, since no starting structure put a second hole into the first one's distortion.", "At a charge of −1, it has 1 Si at 1.68 Å, 2 Cu at 1.97 Å and 1 Cd at 2.24 Å, where Se had 1 Si at 2.31 Å, 2 Cu at 2.41 Å and 1 Cd at 2.64 Å, and lies 0.3 Å off the site. At a charge of 0 the defect has the localised hole. It is shared by two Cu, which close from 3.05 to 2.74 Å and hold 33% and 30% of its orbital.", "At a charge of 0 the defect can capture an electron from the conduction-band bottom, which frees 1.18 eV. The atoms then move, by 3.9 amu^½ Å in mass-weighted distance, and give 0.13 eV to phonons, so the emission peaks at 1.06 eV. Of that relaxation, 0.05 eV is the correction for the cell's size, mostly for the ions' polarisation beyond it. The motion and its forces are only those within the cell. They relax too little within the cell for the phonons' energy to be told from noise, but by a classical estimate the band is 0.19 eV wide at half its height at 300 K. As it came, that energy is 48 meV, for a Huang–Rhys factor of 2.7, which is only for information. The two states' parabolas cross 2.2 eV up, which is the classical barrier to capture without light. Any error in HSE06's gap passes into these energies. With so little relaxation the barrier can't be told from noise either. In our tests in GaN, this method's emission peaks were 0.15 to 0.9 eV too low."]}, "run_times": {"this_property": ["Our DFT code, r²SCAN single point (16 atoms, 36 k-points): 22 s on 4 vCPUs (AMD EPYC).", "Our DFT code, HSE06 single point with band energies (16 atoms, 54 k-points, bands at 1 k-point): 3.5 min on 16 vCPUs (AMD EPYC).", "Our DFT code, r²SCAN single point with band energies (16 atoms, 54 k-points, bands at 4 k-points): 33 s on 4 vCPUs (AMD EPYC).", "Our DFT code, r²SCAN DFPT Γ-point phonons, permittivity and Born charges with their ground state (16 atoms, 120 k-points, further k-points of its own for the field's response): 5.0 min on 16 vCPUs (AMD EPYC).", "pydefect, finite-size charge corrections, 12 runs: 2 s each on 4 vCPUs, summing to 24 s.", "Its runs, timed or not, include those on the perfect crystal, and any on an element, but not those behind its hull of competing phases."]}}